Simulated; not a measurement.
{"what": "Modifying a surface, as before an etch: added H, on bare VN(100)", "coverage": "6 H atoms in the cell, which is 9.0 per nm², or 3/4 for each (1×1) cell of the unreconstructed face", "series": "The coverage changes, through 1, 2, 4, 6, 8, 12 and 16 in the cell.", "method": "Plane-wave PAW DFT in our DFT code, with a smooth cutoff centred on 570 eV, a shifted 4×4 mesh, a dipole correction, and Gaussian smearing of 0.2 eV, extrapolated to zero. Slabs and gases were relaxed in r²SCAN+rVV10. RPBE and rev-vdW-DF2 are single points on the r²SCAN+rVV10 structures and lattice, and of those only rev-vdW-DF2 has dispersion. The cell keeps the untreated lattice, so a modified layer can be strained. Energies have no zero-point, thermal or spin–orbit terms, and none is a barrier. Each slab's energy had a search for lower electronic states, spin-polarised ones included. Each gas is the lowest of a few shapes, in each functional's own lowest spin, which needn't be the measured ground state.", "starting_surface": "V₃₂N₃₂, over 67.0 Å². The slab was cut from the bulk crystal, with 4 atomic layers. The lowest 2 are held at the bulk's places.", "search": "Basin hopping with short anneals, on the learned potentials PET-MAD-XS and PET-MAD-S (1.6), which have no spin, tried 5,487 structures, with the added atoms on the surface, in its bonds and beneath it. From the lowest, 200 more were tried on another learned potential. The lowest structures on like materials and with other added elements were also tried here, first on a learned potential. The surface's own atoms could move, but none was added or lost. A structure didn't count if a molecule had come off (but for a hydride that hydrogen bonds hold), if two like added atoms had bonded, if one lay among the held atoms, or if it stood over 6 Å above the starting top. DFT calculated 20 of them and relaxed 19, with PET-MAD-S choosing the optimiser's steps. The lowest in this cell needn't be the real surface's form, nor one that it can reach.", "known_errors": "This surface's values haven't been checked against measurements. On elemental metals, r²SCAN+rVV10 overbound 14 measured adatoms by a mean 12% of their bonds (0.41 eV), and RPBE erred by 5%. Against nine measured enthalpies of reactions among main-group gases, the bare electronic energies were off by a mean 2% (0.16 eV) in r²SCAN+rVV10, 8% in RPBE, 5% in rev-vdW-DF2 and 2% in HSE06. Against four of tungsten's fluorides, which also lack spin–orbit coupling, r²SCAN+rVV10 overbound by a mean 7% (0.9 eV). Removal energies haven't been checked against measurements, and aren't etch rates. They can jump by several eV between coverages, with how well the hole heals. Of about 1,600 whose remaining atoms another calculation also reached, a fifth were over 10% lower with the rest in its lowest known form. RPBE's removal energies can be far below the others'. In one test each on Si, TiN and HfO₂, relaxing the slabs in RPBE at its own volume raised them by 1, 5 and 19% (up to 0.65 eV), which closed under a fifth of that difference. A second search, twice as hard and from another seed, ended over 0.05 eV a cell above or below the first in 3 of 78 plain overlayers, and in 33 of 76 rebuilt layers. Those 33 differed by a median 3% of the mean reaction energy (0.04 eV), and four by over 10%. On the same structures and one k-point, VASP differed from our DFT code by a mean 0.7% in both 173 reaction energies (0.01 eV) and 100 removal energies (0.03 eV). Lower structures can still have been missed. A rebuilt layer's shift of levels depends on the structure that its search ended in, which all the methods share. In 76 such layers a second search moved it by a mean 22% (0.24 eV) in r²SCAN+rVV10, and by up to 2 eV, with a change of sign. It moved 78 plain overlayers' shifts by a mean 4%, and seven of those by 0.05 to 0.5 eV. ", "doubts": ["Some of these results are doubtful; see the notes after them."], "lowest_structure_in_r²SCAN+rVV10": "Back bonds broken in the cell: 7. Added atoms that lie beneath a neighbour, other than H on N, O or a halogen: 0.", "reaction_energies_eV (negative is downhill)": [{"reaction": "1/2 H₂(g) → H(surface)", "mean_from_the_starting_surface": {"r²SCAN+rVV10": -0.06, "RPBE": -0.04, "rev-vdW-DF2": -0.08}, "methods_on_its_sign": "they agree", "mean_from_4_to_6_in_the_cell": {"r²SCAN+rVV10": 0.0, "RPBE": -0.01, "rev-vdW-DF2": -0.06}}, {"reaction": "H(g) → H(surface)", "mean_from_the_starting_surface": {"r²SCAN+rVV10": -2.4, "RPBE": -2.32, "rev-vdW-DF2": -2.51}, "methods_on_its_sign": "they agree"}], "taking_off_an_atom": {"about": "The energy to take one atom of the surface into the gas, alone or with ligands from within 5 Å. PET-MAD-S ranked up to 12 unlike atoms that have enough within that reach, mostly with only their own and the nearest others, and DFT relaxed what the easiest of those left behind. That had no further search, so each value is an upper bound on its reaction's energy in this cell. A lone atom was taken from a modified site. Bonds and moves are net changes, since a like atom can drop into the hole. Only these products were tried.", "from_this_surface": [{"leaves_as": "V(g)", "its_unpaired_electrons_in_r²SCAN+rVV10": 5, "energy_eV": {"r²SCAN+rVV10": 6.77, "RPBE": 6.46, "rev-vdW-DF2": 7.65}, "methods_on_the_sign": "they agree", "bonds_cut": {"V–N": 4, "V–H": 1}, "net_bonds_gained_by_the_rest": {"V–H": 1}, "atoms_tried": 3, "largest_move_of_the_rest_Å": 0.24, "doubts": ["Some of these results are doubtful; see the notes after them."], "notes_on_the_results": {"doubts": ["It's magnetic in r²SCAN+rVV10 (34.9 μB over all atoms) but hardly or not at all in rev-vdW-DF2, so that may be r²SCAN's known excess of magnetism.", "In r²SCAN+rVV10 the program warned of: unconfirmed state.", "In RPBE the program warned of: unconfirmed state.", "In rev-vdW-DF2 the program warned of: unconfirmed state."]}}, {"leaves_as": "NH₃(g)", "its_unpaired_electrons_in_r²SCAN+rVV10": 0, "energy_eV": {"r²SCAN+rVV10": 1.28, "RPBE": 0.43, "rev-vdW-DF2": 0.96}, "methods_on_the_sign": "they agree", "bonds_cut": {"V–N": 1, "N–H": 1}, "its_ligands": "It had 2 of its 3 ligands, and took 1 from other atoms.", "atoms_tried": 8, "largest_move_of_the_rest_Å": 0.42, "doubts": ["Some of these results are doubtful; see the notes after them."], "notes_on_the_results": {"doubts": ["It's magnetic in r²SCAN+rVV10 (33.7 μB over all atoms) but hardly or not at all in rev-vdW-DF2, so that may be r²SCAN's known excess of magnetism.", "In r²SCAN+rVV10 the program warned of: unconfirmed state.", "In RPBE the program warned of: unconfirmed state.", "In rev-vdW-DF2 the program warned of: unconfirmed state."]}}], "from_the_starting_surface": [{"leaves_as": "V(g)", "its_unpaired_electrons_in_r²SCAN+rVV10": 5, "energy_eV": {"r²SCAN+rVV10": 7.63, "RPBE": 6.79, "rev-vdW-DF2": 8.02}, "methods_on_the_sign": "they agree", "bonds_cut": {"V–N": 5}, "atoms_tried": 1, "largest_move_of_the_rest_Å": 0.19, "doubts": ["Some of these results are doubtful; see the notes after them."], "with_the_rest_in_its_lowest_known_form": {"about": "Another calculation reached a lower structure of the remaining atoms, by taking VBr₄ off the surface with added Br (4 in the cell). Getting there from this one may take several hops, which weren't calculated, or only another order of the spins.", "energy_eV": {"r²SCAN+rVV10": 7.47, "RPBE": 6.84, "rev-vdW-DF2": 8.05}, "doubts": ["Some of these results are doubtful; see the notes after them."], "notes_on_the_results": {"doubts": ["It's magnetic in r²SCAN+rVV10 (34.9 μB over all atoms) but hardly or not at all in rev-vdW-DF2, so that may be r²SCAN's known excess of magnetism.", "In r²SCAN+rVV10 the program warned of: unconfirmed state.", "In RPBE the program warned of: unconfirmed state.", "In rev-vdW-DF2 the program warned of: unconfirmed state."]}}, "notes_on_the_results": {"doubts": ["It's magnetic in r²SCAN+rVV10 (34.2 μB over all atoms) but hardly or not at all in rev-vdW-DF2, so that may be r²SCAN's known excess of magnetism.", "In r²SCAN+rVV10 the program warned of: unconfirmed state.", "In RPBE the program warned of: unconfirmed state.", "In rev-vdW-DF2 the program warned of: unconfirmed state."]}}]}, "the_modified_layer": {"about": "All in r²SCAN+rVV10, as means over each group. For the surface's own atoms, two numbers are the values before and after the modification. Bonds are judged by distance. A back bond joins two of the starting surface's atoms, other than H and terminal groups, and counts as broken once it's 25% longer or another atom has gone into it. ICOHP (more negative for a stronger covalent bond, and not a bond energy) and the bond order ICOBI come from our DFT code's own, still provisional projection, and compare only between bonds of the same elements. Bader's charges are left out where their basins are in doubt. Löwdin's depend on the projection, and show only trends.", "added_atoms": [{"atoms": "4 H, bonded to 1 N", "height_over_those_Å": 0.58, "Bader_charge_e": 0.36, "Löwdin_charge_e": 0.3, "H–N": {"length_Å": 1.017, "ICOHP_eV": -9.01, "ICOBI": 0.87}}, {"atoms": "1 H, bonded to 4 V", "height_over_those_Å": 0.28, "Bader_charge_e": -0.62, "Löwdin_charge_e": -0.29, "H–V": {"length_Å": 2.046, "range_Å": [1.84, 2.24], "ICOHP_eV": -1.21, "ICOBI": 0.17}}, {"atoms": "1 H, bonded to 3 V", "height_over_those_Å": 0.56, "Bader_charge_e": -0.63, "Löwdin_charge_e": -0.3, "H–V": {"length_Å": 1.967, "range_Å": [1.88, 2.03], "ICOHP_eV": -1.43, "ICOBI": 0.2}}], "lowest_and_highest_added_atom_over_the_starting_top_Å": [-0.36, 2.48], "mean_distance_to_the_nearest_like_added_atom_Å": {"H": 1.89}, "the_surface's_atoms": [{"atoms": "1 N, bonded to 2 H of the added atoms", "rise_Å": 1.22, "Bader_charge_e": [-1.64, -1.34], "change_of_Löwdin_charge_e": 0.06, "back_bonds_an_atom": {"before": 5.0, "kept": 2.0, "broken": 3.0}, "kept_back_bonds": {"to": "V", "length_Å": [2.056, 2.1], "ICOHP_eV": [-3.42, -3.31], "ICOBI": [0.547, 0.526]}}, {"atoms": "1 lifted N, bonded to 2 H of the added atoms", "rise_Å": 1.89, "Bader_charge_e": [-1.64, -1.21], "change_of_Löwdin_charge_e": 0.08, "back_bonds_an_atom": {"before": 5.0, "kept": 1.0, "broken": 4.0}, "kept_back_bonds": {"to": "V", "length_Å": [2.057, 1.92], "ICOHP_eV": [-3.43, -5.1], "ICOBI": [0.548, 0.875]}}, {"atoms": "7 V, bonded to 1 H of the added atoms", "rise_Å": -0.01, "Bader_charge_e": [1.68, 1.59], "change_of_Löwdin_charge_e": -0.09, "size_of_the_Hirshfeld_moment_μB": [1.05, 0.87], "back_bonds_an_atom": {"before": 5.3, "kept": 4.4, "broken": 0.9}, "kept_back_bonds": {"to": "N", "length_Å": [2.045, 2.019], "ICOHP_eV": [-3.35, -3.62], "ICOBI": [0.512, 0.555]}}], "broken_back_bonds_in_the_cell": 7, "the_cell's_net_and_summed_absolute_moments_μB": {"before": [5.45, 36.8], "after": [3.77, 34.7], "note": "19.3 of that last sum lies on the held atoms at the slab's back, and not in the modified layer."}}, "levels_eV": {"work_function_before_and_after": {"r²SCAN+rVV10": [3.64, 3.13], "RPBE": [3.5, 2.99], "rev-vdW-DF2": [4.04, 3.43]}, "its_change": {"r²SCAN+rVV10": -0.51, "RPBE": -0.51, "rev-vdW-DF2": -0.61}}, "other_structures": {"others_that_r²SCAN+rVV10_relaxed_to_within_0.01_to_0.2_eV_a_cell": 10, "some_with_other_sites_or_bonds (which needn't be the next lowest)": [{"r²SCAN+rVV10_energy_above_this_one_eV_a_cell": 1.65, "added_atoms": "3 H bonded to 1 N; 3 H bonded to 1 V. Broken bonds of the surface's own: 0."}]}, "structure": {"about": "Relaxed in r²SCAN+rVV10, in Cartesian Å, and without its 32 deepest atoms.", "cell": [[8.183, 0.0, 0.0], [0.0, 8.183, 0.0], [0.0, 0.0, 26.0]], "added": ["H 0.22 7.47 10.83", "H 0.22 0.94 10.79", "H 3.60 6.57 10.22", "H 2.37 7.67 10.10", "H 4.31 5.92 7.99", "H 2.01 0.27 7.98"], "others": ["N 0.30 0.10 10.23", "N 3.05 7.12 9.57", "N 4.04 1.99 8.38", "V 8.00 0.05 8.37", "N 2.11 4.16 8.37", "N 6.12 4.11 8.37", "N 0.07 6.16 8.35", "N 6.09 8.12 8.34", "N 0.01 2.08 8.33", "V 4.13 0.09 8.18", "V 1.95 6.02 8.16", "V 6.15 2.08 8.14", "V 8.16 4.06 8.11", "V 6.32 6.07 8.08", "V 2.01 2.24 8.08", "V 4.15 3.93 8.07", "N 2.05 6.15 6.23", "N 4.08 8.18 6.22", "V 0.01 6.18 6.20", "V 8.18 2.00 6.19", "N 0.00 4.09 6.19", "V 2.06 4.11 6.19", "V 6.14 4.09 6.19", "V 4.09 2.03 6.19", "N 6.13 2.04 6.19", "V 6.13 8.17 6.18", "N 8.17 0.00 6.18", "N 2.03 2.06 6.17", "N 6.15 6.13 6.17", "V 2.02 0.02 6.16", "N 4.10 4.08 6.15", "V 4.10 6.13 6.14"]}, "notes_on_the_results": {"doubts": ["It's magnetic in r²SCAN+rVV10 (34.7 μB over all atoms) but hardly or not at all in rev-vdW-DF2, so that may be r²SCAN's known excess of magnetism.", "In r²SCAN+rVV10 the program warned of: unconfirmed state.", "In RPBE the program warned of: unconfirmed state.", "In rev-vdW-DF2 the program warned of: unconfirmed state.", "Of the starting surface: It's magnetic in r²SCAN+rVV10 (36.8 μB over all atoms) but hardly or not at all in rev-vdW-DF2, so that may be r²SCAN's known excess of magnetism.", "Of the starting surface: In r²SCAN+rVV10 the program warned of: unconfirmed state.", "Of the starting surface: In RPBE the program warned of: unconfirmed state.", "Of the starting surface: In rev-vdW-DF2 the program warned of: unconfirmed state."]}, "run_times": ["r²SCAN+rVV10 relaxation of the starting surface in our DFT code, with other functionals' single points (64 atoms): 5,488 s on 16 vCPUs (AMD EPYC).", "r²SCAN+rVV10 relaxations of a gas in our DFT code, with other functionals' single points, 4 runs (1 to 4 atoms): 29 to 1,033 s each on 8 vCPUs (AMD EPYC).", "relaxations with the treatment undone, on the learned potential PET-MAD-S (1.6): 45 s on 32 vCPUs (AMD EPYC 9755).", "r²SCAN+rVV10 relaxations of the surfaces that products leave behind, in our DFT code, with other functionals' single points, 2 runs (63 to 69 atoms): 2,286 to 9,208 s each on 32 vCPUs (AMD EPYC, Intel Xeon 6975P-C).", "basin hopping on the learned potentials PET-MAD-XS and PET-MAD-S (1.6), 2 runs (70 atoms): 873 to 970 s each on 16 vCPUs (AMD EPYC, Intel Xeon).", "random changes to structures, with no calculation: 8 s on 4 vCPUs (AMD EPYC).", "relaxations with a learned potential, and not DFT, 3 runs (70 atoms): 2 to 25 s each on one shared H100.", "r²SCAN+rVV10 relaxations of a coverage's candidates in our DFT code, with other functionals' single points (70 atoms): 13,554 s on 32 vCPUs (AMD EPYC)."]}